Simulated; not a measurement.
{"formula": "Pt6Cu2In", "space_group": "P4_2/mnm", "property": "relaxed structure and formation energy", "method": {"name": "r²SCAN", "program": "our DFT code", "known_error": "On alloys and other crystals with few anions or none in our tests, it missed measured formation enthalpies by 0.05 eV per atom and volumes by 1.5% on average. Its competing phases and elements may have used any of our builds. Put on one zero, their energies agreed within 0.13 meV per atom in nine of ten, but about one magnetic run in fifty ended in another state."}, "notes": ["A learned potential took the relaxation's first steps, and DFT finished it. No distortion of lower symmetry was looked for, except any that an order of spins or orbitals brings, so the crystal may be unstable against one.", "The values with spin–orbit coupling rest on a further run, with no atom moved. All the others leave it out. In our tests on six compounds, our DFT code and VASP differed by 0.01 eV per atom on average in the coupling's effect on the formation energy.", "The hull is built from a list of measured and predicted phases of these elements, in the same method. Most of those were relaxed by a learned potential and then loosely by DFT, which in a few left the potential's cell as it was.", "In our tests the cohesive energies of 22 transition metals missed by 0.4 eV per atom on average, and a compound carries its elements' errors in proportion.", "The states at the Fermi level are averaged over about 0.1 eV.", "A label such as Pt1 counts that element's sites, in the structure's order.", "The formation energy is relative to fcc Pt, fcc Cu and tetragonal In.", "Our list of phases has no other structure of this formula, so none was compared."], "structure": {"cell": {"a": 8.305, "c": 3.904}, "sites": [["Pt", "4f", 0.3353, 0.3353, 0], ["Pt", "8i", 0, 0.3316, 0], ["Cu", "4g", 0.3254, 0.6746, 0], ["In", "2a", 0, 0, 0]], "relaxed_in": "r²SCAN", "before_relaxation": {"source": "a calculated one from the Alexandria database", "space_group": "P4_2/mnm", "cell": {"a": 8.412, "c": 3.922}, "sites": [["Pt", "4f", 0.3344, 0.3344, 0], ["Pt", "8i", 0.0004, 0.3319, 0], ["Cu", "4g", 0.3254, 0.6746, 0], ["In", "2a", 0, 0, 0]]}}, "values": {"formation_energy_eV_per_atom": -0.249, "energy_above_hull_meV_per_atom": 37, "cohesive_energy_eV_per_atom": 5.17, "band_gap_eV": 0.0, "states_at_fermi_level_per_eV_per_atom": 0.5, "unenhanced_sommerfeld_coefficient_mJ_per_K2_per_mol_of_atoms": 1.17, "density_g_per_cm3": 17.42, "volume_Å3_per_atom": 14.96, "magnetic_order": "none", "formation_energy_with_spin_orbit_eV_per_atom": -0.227, "band_gap_with_spin_orbit_eV": 0.0, "states_at_fermi_level_with_spin_orbit_per_eV_per_atom": 0.51, "dimensions_of_bonding": 3, "is_polar": false, "nearest_neighbours_Å": {"Pt–Cu": 2.7, "Pt–In": 2.75}, "neighbours": {"Pt1": "4 Cu (2 at 2.71 and 2 at 2.82 Å), 2 In at 2.75 Å and 6 Pt (4 at 2.76 and 2 at 2.78 Å) [cuboctahedron]", "Pt2": "3 Cu (1 at 2.70 and 2 at 2.76 Å), 1 In at 2.75 Å and 8 Pt (2 at 2.76, 5 at 2.78 and 1 at 2.80 Å) [cuboctahedron]", "Cu": "10 Pt at 2.70 to 2.82 Å and 2 In at 2.83 Å [cuboctahedron]", "In": "8 Pt at 2.75 Å and 4 Cu at 2.83 Å [cuboctahedron]"}, "shortest_distances_of_other_pairs_Å": {"Cu–Cu": 3.9, "In–In": 3.9}, "lowest_mixture_of_other_formulas": [{"formula": "Pt3In", "space_group": "Pm-3m", "share_of_atoms": 0.444, "formation_energy_eV_per_atom": -0.433, "structure_is_from": "the Materials Project"}, {"formula": "PtCu", "space_group": "R-3m", "share_of_atoms": 0.333, "formation_energy_eV_per_atom": -0.184, "structure_is_from": "the Materials Project"}, {"formula": "Pt3Cu", "space_group": "Cmmm", "share_of_atoms": 0.222, "formation_energy_eV_per_atom": -0.141, "structure_is_from": "Alexandria"}], "energy_above_that_mixture_meV_per_atom": 37}, "notes_on_the_results": {"notes": ["No lower state came from starting with parallel spins."]}, "run_times": {"relaxation_and_ground_state": ["The learned potential PET-MAD, first guess at the structure, which DFT may not use (18 atoms): 11 s on 4 vCPUs (AMD EPYC).", "Our DFT code, r²SCAN single point, 4 runs (18 atoms): from 19 s (108 k-points, light settings) to 33 s (108 k-points, spin-polarised, light settings) on 4 vCPUs (Intel Xeon), summing to 99 s.", "Our DFT code, r²SCAN single point (18 atoms, 350 k-points): 16 s on 16 vCPUs (Intel Xeon).", "Our DFT code, r²SCAN relaxation (18 atoms, 160 k-points, 5 steps): 30 s on 16 vCPUs (Intel Xeon).", "Our DFT code, r²SCAN single point with band energies (18 atoms, 160 k-points, bands at 109 k-points): 26 s on 16 vCPUs (Intel Xeon).", "Our DFT code, r²SCAN single point with density of states (18 atoms, 64 k-points, 512-point k-mesh for the density of states): 8 s on 16 vCPUs (AMD EPYC).", "Our DFT code, r²SCAN+SOC single point with density of states (18 atoms, 64 k-points, 512-point k-mesh for the density of states): 72 s on 16 vCPUs (Intel Xeon).", "Together these used 48 vCPU-minutes."]}}